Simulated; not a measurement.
{"property": "formation energy of a set of charged defects, by several methods", "host": "CaF2", "host_structure": "fluorite-type", "defect": "Frenkel pair of F", "definition": "The energy to make a vacancy of F and an interstitial F, which was relaxed from the centre of an empty cube, with the defects far apart and fully charged.", "in_every_method": "The structures are r²SCAN's, in fixed supercells on the host's r²SCAN lattice, and the other methods' values are at those. A method shares the doubts of those that it builds on. There is no zero-point, thermal or spin–orbit term, and the two functionals have no added dispersion term. The supercells have no spin polarisation.", "check_against_measurements": "The measured energies were of five alkali halides and three fluorite-type fluorides, and are themselves unsure by 0.1 to 0.3 eV. None was of doubly charged defects, for which the error from the cell's size is likely to be several times as large.", "methods": [{"method": "r²SCAN", "program": "dft", "how": "Plane-wave PAW DFT at 520 eV, in 324 sites. The structures were relaxed with Γ alone, and the value is from single points with one mean-value k-point. It includes 0.35 eV for the periodic images, as point charges in r²SCAN's static permittivity of 7.2.", "known_error": "It missed 8 measured pair energies of halides by 0.20 eV on average (at worst 0.31 too low).", "formation_energy_eV": 2.5}, {"method": "HSE06", "program": "dft", "how": "r²SCAN's value, plus the change from r²SCAN to HSE06 in self-consistent single points, in 96 sites at 520 eV with one mean-value k-point.", "known_error": "It missed 8 measured pair energies of halides by 0.32 eV on average (at worst 0.52 too low).", "formation_energy_eV": 2.55}, {"method": "RPA+ on r²SCAN's orbitals", "program": "dft", "how": "r²SCAN's value, plus the change from r²SCAN to exact exchange with random-phase correlation and a local short-range correction, evaluated once on r²SCAN's orbitals. That is for the whole cell of 96 sites at 500 eV, without the cores' correlation, at the one k-point (½, ½, 0).", "known_error": "It missed 8 measured pair energies of halides by 0.12 eV on average (at worst 0.31 too high).", "formation_energy_eV": 2.66, "each_run_with_its_scf": ["23.5 minutes on 32 vCPUs, with 26 GiB", "119.8 minutes on 32 vCPUs, with 26 GiB", "32.4 minutes on 32 vCPUs, with 23 GiB"]}, {"method": "RPA+ on HSE06's orbitals", "program": "dft", "how": "HSE06's value, plus the change from HSE06 to exact exchange with random-phase correlation and a local short-range correction, evaluated once on HSE06's orbitals. That is for the whole cell of 96 sites at 500 eV, without the cores' correlation, at the one k-point (½, ½, 0).", "known_error": "It missed 8 measured pair energies of halides by 0.12 eV on average (at worst 0.31 too high).", "formation_energy_eV": 2.65, "each_run_with_its_scf": ["37.5 minutes on 32 vCPUs, with 29 GiB", "30.5 minutes on 32 vCPUs, with 29 GiB", "47.7 minutes on 32 vCPUs, with 27 GiB"]}, {"method": "CCSD(T) embedded in RPA+", "program": "dft", "how": "The value in RPA+ on HSE06's orbitals, plus the change when coupled cluster with singles, doubles and perturbative triples replaces it for 40 electrons on and around 1 F and 4 Ca, and in turn for 64 electrons on and around 8 F in the perfect crystal, and for the same region with its defect, in the same cell and at the same k-point. It keeps about 8 to 11 virtual natural orbitals for each occupied one, with an MP2 correction for more. The rest of the crystal stays in RPA+.", "known_error": "It missed 8 measured pair energies of halides by 0.26 eV on average (at worst 0.57 too low). That is further than RPA+ or r²SCAN, partly from its few virtual orbitals: 18 for each occupied one raised NaCl's by 0.27 eV, though 20 hardly moved LiF's.", "doubts": ["Some of these results are doubtful; see the notes after them."], "formation_energy_eV": 2.55, "each_run_with_its_scf_and_rpa": ["129.1 minutes on 32 vCPUs, with 29 GiB", "144.6 minutes on 32 vCPUs, with 29 GiB", "208.1 minutes on 32 vCPUs, with 37 GiB", "233.1 minutes on 32 vCPUs, with 40 GiB"], "notes_on_the_results": {"doubts": ["Each defect's region reaches only its nearest neighbours, which are cations for one and anions for the other, though the next ions are only 15% further away in the perfect crystal. So the two regions' errors needn't cancel, and no larger region was tried."]}}], "warnings_in_those_runs": {"correlation_precision": "With these settings, the correlated method runs partly below double precision."}, "structures": {"about": "r²SCAN's places in the smaller cell, in Å, of the atoms near the change, in the perfect crystal and then with each defect. A star marks CCSD(T)'s region.", "unit_cell_ang": [[5.438, 0.0, 0.0], [0.0, 5.438, 0.0], [0.0, 0.0, 5.438]], "supercell_ang": [[10.876, 0.0, 0.0], [0.0, 10.876, 0.0], [0.0, 0.0, 10.876]], "atoms": [["F* 0.00 0.00 0.00 → absent", "Ca* -1.36 -1.36 -1.36 → -1.46 -1.46 -1.46", "Ca* -1.36 1.36 1.36 → -1.46 1.46 1.46", "Ca* 1.36 -1.36 1.36 → 1.46 -1.46 1.46", "Ca* 1.36 1.36 -1.36 → 1.46 1.46 -1.46", "F 2.72 0.00 0.00 → 2.50 0.00 0.00", "F 0.00 2.72 0.00 → 0.00 2.50 0.00", "F 0.00 0.00 2.72 → 0.00 0.00 2.50", "F 0.00 -2.72 0.00 → 0.00 -2.50 0.00", "F 0.00 0.00 -2.72 → 0.00 0.00 -2.50", "F -2.72 0.00 0.00 → -2.50 0.00 0.00"], ["F* absent → 0.00 0.00 0.00", "F* -1.36 -1.36 -1.36 → -1.45 -1.45 -1.45", "F* -1.36 1.36 -1.36 → -1.45 1.45 -1.45", "F* 1.36 1.36 -1.36 → 1.45 1.45 -1.45", "F* 1.36 1.36 1.36 → 1.45 1.45 1.45", "F* -1.36 1.36 1.36 → -1.45 1.45 1.45", "F* 1.36 -1.36 -1.36 → 1.45 -1.45 -1.45", "F* -1.36 -1.36 1.36 → -1.45 -1.45 1.45", "F* 1.36 -1.36 1.36 → 1.45 -1.45 1.45", "Ca 0.00 0.00 2.72 → 0.00 0.00 2.59", "Ca 0.00 2.72 0.00 → 0.00 2.59 0.00", "Ca -2.72 0.00 0.00 → -2.59 0.00 0.00", "Ca 0.00 -2.72 0.00 → 0.00 -2.59 0.00", "Ca 0.00 0.00 -2.72 → 0.00 0.00 -2.59", "Ca 2.72 0.00 0.00 → 2.59 0.00 0.00"]]}, "run_times": ["r²SCAN relaxation of the crystal, in the DFT code (12 atoms): 15 s on 16 vCPUs (AMD EPYC).", "r²SCAN relaxation, in the DFT code, 4 runs (95 to 325 atoms): 16 to 114 s each on 16 vCPUs (AMD EPYC).", "r²SCAN single point, in the DFT code, 6 runs (95 to 325 atoms): 12 to 141 s each on 16 vCPUs (AMD EPYC).", "HSE06 single point, in the DFT code, 3 runs (95 to 97 atoms): 54 to 77 s each on 16 vCPUs (AMD EPYC).", "RPA+ single point, in the DFT code, 6 runs (95 to 97 atoms): 1,412 to 7,192 s each on 32 vCPUs (Intel Xeon).", "CCSD(T) within RPA+ single point, in the DFT code, 4 runs (95 to 97 atoms): 7,751 to 13,988 s each on 32 vCPUs (Intel Xeon)."]}